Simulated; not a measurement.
{"formula": "Mg2SiO4", "space_group": "Pnma", "property": "the elastic constants, and the bulk, shear and Young's moduli", "method": {"name": "small strains, starting from the crystal as relaxed in optB86b-vdW", "program": "VASP 6.6.1", "run_in": "optB86b-vdW", "as_run": ["VASP strained the relaxed crystal, in optB86b-vdW."], "in_general": "The cell is strained slightly along each independent direction, its atoms are relaxed, and the elastic constants are read from the stresses, in the ground state's own method and magnetic order. The moduli are Hill's means for a dense polycrystal at 0 K. They say how a perfect crystal gives at first, and nothing of when it yields or breaks. Our DFT code, VASP or ABINIT gives the forces and stresses, and our own scripts fit the constants to them. Outside our DFT code they also relax the atoms, and they correct VASP's stress for its cutoff."}, "notes": ["VASP strained the relaxed crystal, in optB86b-vdW."], "values": {"bulk_modulus_in_GPa": 124, "shear_modulus_in_GPa": 79, "Young's_modulus_in_GPa": 195}, "structure": {"cell": {"a": 10.228, "b": 6.002, "c": 4.781}, "sites": [["Mg", "4a", 0, 0, 0], ["Mg", "4c", 0.2231, 0.25, 0.4912], ["Si", "4c", 0.4062, 0.25, 0.9264], ["O", "4c", 0.054, 0.25, 0.7226], ["O", "4c", 0.4084, 0.25, 0.267], ["O", "8d", 0.1633, 0.532, 0.2756]], "relaxed_in": "optB86b-vdW", "starting_structure": "a measured one from the Crystallography Open Database"}, "notes_on_the_results": {"notes": ["Elastic constants in GPa (atoms relaxed under strains of about 1%, x along a and y in the plane of a and b): C₁₁ = 194, C₁₂ = 69.5, C₁₃ = 65.5, C₂₂ = 225, C₂₃ = 67.1, C₃₃ = 314, C₄₄ = 78.3, C₅₅ = 79.3, C₆₆ = 66.0.", "A polycrystal, by Hill's mean: bulk modulus 124 GPa, shear modulus 78.8 GPa, Young's modulus 195 GPa, Poisson's ratio 0.24."]}, "run_times": {"this_calculation": ["The learned potential PET-OMat, finite-difference Hessian to precondition DFT's relaxation, 7 runs (28 atoms): 11 to 14 s each on 4 vCPUs (AMD EPYC), summing to 93 s.", "VASP, optB86b-vdW relaxation in a fixed cell for the elastic constants, 7 runs (28 atoms, 64 k-points): from 2.6 min (2 steps) to 9.4 min (4 steps) on 32 vCPUs, summing to 44 min.", "Together these used 23 vCPU-hours."]}}